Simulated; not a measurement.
{"formula": "La3CoSiS7", "space_group": "P6_3", "property": "electronic permittivity and Born charges", "method": {"name": "HSE06 perturbation theory, with the ions held, on the structure from r²SCAN, in its magnetic order", "program": "dft", "known_error": "In our tests of HSE06 on 15 magnetic insulators, beside four in which it gave no value or didn't finish, the electronic permittivity was typically 6% from the measured one, and no crystal's mean error was much over 10%, except in two compounds of Eu, whose values were 20 and 51% too high."}, "notes": ["The indices and the reflectance, at normal incidence, hold well below the gap and above the vibrations, and the polarisability is by Clausius and Mossotti's relation. A single permittivity is a mean over directions, and the single index and the reflectance follow from the mean electronic permittivity. The principal indices are listed lowest first, and the birefringence is their spread.", "Tensors have x along a and y in the plane of a and b, and a Born tensor is that of the atom at its site's listed position, with a row for each direction of the field. An element's sites are numbered in the structure's order.", "The structure's stability wasn't tested in HSE06.", "The remaining notes are on the crystal's structure and ground state.", "r²SCAN can choose the wrong magnetic order, or give one to a crystal that really has none."], "caution": "Some of these results are doubtful; see the notes after them.", "values": {"electronic_permittivity": 6.32, "refractive_index": 2.51, "principal_refractive_indices": [2.508, 2.508, 2.526], "birefringence": 0.018, "reflectance_below_the_gap": 0.186, "electronic_polarisability_Å3_per_formula_unit": 40.7, "electronic_permittivity_tensor": [[6.29, 0, 0], [0, 6.29, 0], [0, 0, 6.38]], "born_charges_e": [{"site": "La", "mean": 4.23, "tensor": [[3.48, -0.27, -0.32], [-0.17, 5.26, -0.53], [-0.26, -0.14, 3.95]]}, {"site": "Co", "mean": 0.26, "tensor": [[0.07, 0, 0], [0, 0.07, 0], [0, 0, 0.64]]}, {"site": "Si", "mean": 2.9, "tensor": [[2.71, 0.24, 0], [-0.24, 2.71, 0], [0, 0, 3.29]]}, {"site": "S1", "mean": -2.14, "tensor": [[-1.87, -0.02, 0], [0.02, -1.87, 0], [0, 0, -2.67]]}, {"site": "S2", "mean": -2.38, "tensor": [[-2.77, -0.17, -0.08], [-0.27, -1.67, 0.09], [0.06, 0.12, -2.71]]}, {"site": "S3", "mean": -2.19, "tensor": [[-2.7, 0.17, 0.02], [0.31, -2.21, 0.26], [-0.08, 0.18, -1.66]]}]}, "structure": {"cell": {"a": 10.337, "c": 5.759}, "sites": [["La", "6c", 0.1236, 0.3555, 0], ["Co", "2a", 0, 0, 0.2572], ["Si", "2b", "1/3", "2/3", 0.584], ["S", "2b", "1/3", "2/3", 0.2205], ["S", "6c", 0.0816, 0.2361, 0.4836], ["S", "6c", 0.1152, 0.5898, 0.7216]], "relaxed_in": "r²SCAN", "starting_structure": "a calculated one from the Materials Project"}, "ground_state": {"method": "r²SCAN", "program": "dft", "energy_above_hull_meV_per_atom": 9, "magnetic_order": "antiferromagnetic"}, "notes_on_the_results": {"notes": ["Where the gap without exact exchange is narrow or closed, as it is here, HSE06's electronic permittivity can be far off.", "The remaining notes are on the crystal's structure and ground state.", "Without a U, the gap in r²SCAN of a compound with moments on an open d shell can be several times too narrow."]}, "run_times": {"this_property": ["HSE06 single point (24 atoms, 36 k-points, spin-polarised): 5.7 min on 16 vCPUs (Intel Xeon).", "HSE06 DFPT permittivity and Born charges with their ground state (24 atoms, 36 k-points, further k-points of its own for the field's response, spin-polarised): 38 min on 32 vCPUs (Intel Xeon).", "Together these used 22 vCPU-hours."]}}